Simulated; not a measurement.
{"formula": "La3Ir2Sn7", "space_group": "Cmmm", "property": "relaxed structure and formation energy", "method": {"name": "r²SCAN", "program": "dft", "known_error": "On alloys and other crystals with few anions or none in our tests, it missed measured formation enthalpies by 0.05 eV per atom and volumes by 1.5% on average. Its competing phases and elements may have used any of our builds. Put on one zero, their energies agreed within 0.13 meV per atom in nine of ten, but about one magnetic run in fifty ended in another state."}, "notes": ["A learned potential took the relaxation's first steps, and DFT finished it. No distortion of lower symmetry was looked for, except any that an order of spins or orbitals brings, so the crystal may be unstable against one.", "The values with spin–orbit coupling rest on a further run, with no atom moved. All the others leave it out.", "The hull is built from a list of measured and predicted phases of these elements, in the same method. Most of those were relaxed by a learned potential and then loosely by DFT, which in a few left the potential's cell as it was.", "In our tests the cohesive energies of 22 transition metals missed by 0.4 eV per atom on average, and a compound carries its elements' errors in proportion.", "The states at the Fermi level are averaged over about 0.1 eV.", "A label such as La1 counts that element's sites, in the structure's order.", "The formation energy is relative to double hcp La, fcc Ir and grey Sn.", "Our list of phases has no other structure of this formula, so none was compared.", "r²SCAN puts grey tin, the reference for Sn, about 0.1 eV per atom too far below white tin, the metal (against the real difference in Mehl et al., arXiv:2010.07168). So a metal's formation energy can be about 0.1 eV too high for each Sn atom, as our fit to measured intermetallics also finds, with a wide scatter. That changes its energy above the hull only where elemental Sn is a competing phase."], "values": {"formation_energy_eV_per_atom": -0.708, "energy_above_hull_meV_per_atom": 21, "cohesive_energy_eV_per_atom": 4.78, "band_gap_eV": 0.0, "states_at_fermi_level_per_eV_per_atom": 0.48, "unenhanced_sommerfeld_coefficient_mJ_per_K2_per_mol_of_atoms": 1.13, "density_g_per_cm3": 8.76, "volume_Å3_per_atom": 25.78, "magnetic_order": "none", "formation_energy_with_spin_orbit_eV_per_atom": -0.704, "band_gap_with_spin_orbit_eV": 0.0, "states_at_fermi_level_with_spin_orbit_per_eV_per_atom": 0.47, "dimensions_of_bonding": 3, "is_polar": false, "nearest_neighbours_Å": {"Ir–Sn": 2.58, "La–Sn": 3.31}, "neighbours": {"La1": "12 Sn (4 at 3.31, 4 at 3.37 and 4 at 3.40 Å)", "La2": "10 Sn at 3.49 to 3.61 Å and 4 Ir at 3.63 Å", "Ir": "5 Sn (1 at 2.58, 2 at 2.63 and 2 at 2.64 Å) and 5 La (4 at 3.63 and 1 at 3.65 Å)", "Sn1": "4 La at 3.31 Å and 8 Sn (4 at 3.38 and 4 at 3.39 Å) [cuboctahedron]", "Sn2": "1 Ir at 2.58 Å, 2 Sn at 2.88 Å and 6 La (4 at 3.49 and 2 at 3.61 Å)", "Sn3 and Sn4": "2 Ir at 2.63 to 2.64 Å (125 to 126° apart), 6 Sn at 3.31 to 3.39 Å and 4 La at 3.37 to 3.58 Å [distorted cuboctahedron]"}, "lowest_mixture_of_other_formulas": [{"formula": "La2IrSn4", "space_group": "Pnma", "share_of_atoms": 0.742, "formation_energy_eV_per_atom": -0.782, "structure_is_by_analogy": true}, {"formula": "La3Ir4Sn13", "space_group": "Pm-3n", "share_of_atoms": 0.151, "formation_energy_eV_per_atom": -0.564, "structure_is_from": "the Materials Project"}, {"formula": "LaIr2Sn4", "space_group": "Pnma", "share_of_atoms": 0.106, "formation_energy_eV_per_atom": -0.604, "structure_is_by_analogy": true}], "energy_above_that_mixture_meV_per_atom": 21}, "structure": {"cell": {"a": 4.703, "b": 28.216, "c": 4.663}, "sites": [["La", "2a", 0, 0, 0], ["La", "4j", 0, 0.3182, 0.5], ["Ir", "4i", 0, 0.1293, 0], ["Sn", "2c", 0.5, 0, 0.5], ["Sn", "4i", 0, 0.2205, 0], ["Sn", "4i", 0, 0.413, 0], ["Sn", "4j", 0, 0.0862, 0.5]], "relaxed_in": "r²SCAN", "before_relaxation": {"source": "a guess, made by putting other elements into another crystal's structure, and relaxing or resizing it with learned potentials", "space_group": "Cmmm", "cell": {"a": 4.696, "b": 28.24, "c": 4.67}, "sites": [["La", "2a", 0, 0, 0], ["La", "4j", 0, 0.319, 0.5], ["Ir", "4i", 0, 0.1291, 0], ["Sn", "2c", 0.5, 0, 0.5], ["Sn", "4i", 0, 0.2206, 0], ["Sn", "4i", 0, 0.4132, 0], ["Sn", "4j", 0, 0.0862, 0.5]]}}, "notes_on_the_results": {"notes": ["The relaxed crystal is itself among the listed phases, one built by analogy with a form of La₃Co₂Sn₇.", "No lower state came from starting with parallel or opposed spins."]}, "run_times": {"relaxation_and_ground_state": ["The learned potential PET-MAD, first guess at the structure, which DFT may not use (12 atoms): 7 s on 4 vCPUs (AMD EPYC).", "r²SCAN single point, 9 runs (12 atoms): from 16 s (120 k-points, light settings) to 50 s (120 k-points, spin-polarised, light settings) on 4 vCPUs (AMD EPYC), summing to 4.0 min.", "r²SCAN single point, 6 runs: from 12 s (12 atoms, 288 k-points) to 28 s (24 atoms, 98 k-points, spin-polarised, light settings) on 16 vCPUs (AMD EPYC), summing to 2.0 min.", "r²SCAN relaxation (12 atoms, 120 k-points, 5 steps): 13 s on 16 vCPUs (AMD EPYC).", "r²SCAN single point with band energies (12 atoms, 144 k-points, bands at 150 k-points): 19 s on 16 vCPUs (AMD EPYC).", "r²SCAN single point with density of states (12 atoms, 72 k-points, 576-point k-mesh for the density of states): 14 s on 16 vCPUs (AMD EPYC).", "r²SCAN+SOC single point with density of states (12 atoms, 72 k-points, 576-point k-mesh for the density of states): 46 s on 16 vCPUs (AMD EPYC).", "Together these used 73 vCPU-minutes."]}}